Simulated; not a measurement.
{"formula": "NbNi2Al5", "space_group": "I4/mmm", "property": "relaxed structure and formation energy", "method": {"name": "r²SCAN", "program": "dft", "known_error": "On alloys and other crystals with few anions or none in our tests, it missed measured formation enthalpies by 0.05 eV per atom and volumes by 1.5% on average. Its competing phases and elements may have used any of our builds. Put on one zero, their energies agreed within 0.13 meV per atom in nine of ten, but about one magnetic run in fifty ended in another state."}, "notes": ["A learned potential took the relaxation's first steps, and DFT finished it. No distortion of lower symmetry was looked for, except any that an order of spins or orbitals brings, so the crystal may be unstable against one.", "The hull is built from a list of measured and predicted phases of these elements, in the same method. Most of those were relaxed by a learned potential and then loosely by DFT, which in a few left the potential's cell as it was.", "In our tests the cohesive energies of 22 transition metals missed by 0.4 eV per atom on average, and a compound carries its elements' errors in proportion.", "The states at the Fermi level are averaged over about 0.1 eV.", "A label such as Al1 counts that element's sites, in the structure's order.", "The formation energy is relative to bcc Nb, ferromagnetic fcc Ni and fcc Al.", "Our list of phases has no other structure of this formula, so none was compared."], "values": {"formation_energy_eV_per_atom": -0.557, "energy_above_hull_meV_per_atom": 28, "cohesive_energy_eV_per_atom": 4.77, "band_gap_eV": 0.0, "states_at_fermi_level_per_eV_per_atom": 0.28, "unenhanced_sommerfeld_coefficient_mJ_per_K2_per_mol_of_atoms": 0.67, "density_g_per_cm3": 5.19, "volume_Å3_per_atom": 13.8, "magnetic_order": "none", "dimensions_of_bonding": 3, "is_polar": false, "nearest_neighbours_Å": {"Ni–Al": 2.39, "Nb–Al": 2.79}, "neighbours": {"Nb": "12 Al (4 at 2.79 and 8 at 2.87 Å) [cuboctahedron]", "Ni": "8 Al (4 at 2.39 and 4 at 2.52 Å) and 4 Ni at 2.80 Å [distorted cuboctahedron]", "Al1": "4 Nb at 2.79 Å and 8 Al at 2.87 Å [cuboctahedron]", "Al2": "4 Ni (2 at 2.39 and 2 at 2.52 Å), 7 Al (4 at 2.79, 2 at 2.87 and 1 at 2.92 Å) and 2 Nb at 2.87 Å"}, "shortest_distances_of_other_pairs_Å": {"Nb–Ni": 3.44, "Nb–Nb": 3.95}, "lowest_mixture_of_other_formulas": [{"formula": "Ni2Al3", "space_group": "P-3m1", "share_of_atoms": 0.556, "formation_energy_eV_per_atom": -0.64, "structure_is_from": "the Materials Project"}, {"formula": "NbAl3", "space_group": "I4/mmm", "share_of_atoms": 0.278, "formation_energy_eV_per_atom": -0.481, "structure_is_from": "the Materials Project"}, {"formula": "Nb2NiAl3", "space_group": "P6_3/mmc", "share_of_atoms": 0.167, "formation_energy_eV_per_atom": -0.578, "structure_is_from": "OQMD"}], "energy_above_that_mixture_meV_per_atom": 28}, "structure": {"cell": {"a": 3.946, "c": 14.179}, "sites": [["Nb", "2a", 0, 0, 0], ["Ni", "4e", 0, 0, 0.2424], ["Al", "2b", 0, 0, 0.5], ["Al", "8g", 0, 0.5, 0.1469]], "relaxed_in": "r²SCAN", "before_relaxation": {"source": "a calculated one from the Alexandria database", "space_group": "I4/mmm", "cell": {"a": 3.975, "c": 14.286}, "sites": [["Nb", "2a", 0, 0, 0], ["Ni", "4e", 0, 0, 0.2425], ["Al", "2b", 0, 0, 0.5], ["Al", "8g", 0, 0.5, 0.1464]]}}, "notes_on_the_results": {"notes": ["The relaxed crystal is itself among the listed phases, one from Alexandria.", "No lower state came from starting with parallel spins.", "Its electrons could fill whole bands, but these overlap the next by at least 1.74 eV."]}, "run_times": {"relaxation_and_ground_state": ["The learned potential PET-OMat, first guess at the structure, which DFT may not use (8 atoms): 9 s on 4 vCPUs (AMD EPYC).", "r²SCAN single point, 5 runs (8 atoms): from 6 s (400 k-points, light settings) to 10 s (400 k-points, spin-polarised, light settings) on 4 vCPUs (AMD EPYC), summing to 44 s.", "r²SCAN relaxation (8 atoms, 400 k-points, 6 steps): 12 s on 4 vCPUs (AMD EPYC).", "r²SCAN single point with band energies (8 atoms, 400 k-points, bands at 184 k-points): 15 s on 4 vCPUs (AMD EPYC).", "Together these used 5.3 vCPU-minutes."]}}